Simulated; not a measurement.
{"formula": "CuP4N7", "space_group": "Pmn2_1", "property": "Seebeck coefficient against doping and temperature", "of": {"carriers": "electrons"}, "method": {"name": "Boltzmann equation at a constant relaxation time, on r²SCAN's bands with spin–orbit coupling", "program": "The DFT code and BoltzTraP2 26.3.1", "known_error": "In our only tests with gaps over 1 eV in r²SCAN, on three oxides and TiCoSb, whose gaps reach 2.2 eV, it fell short of all 14 measured coefficients, typically by a third. Our checks add no k-points between the lines that a note describes, so a value can occasionally be off by several times what they show, above all where many bands cross near an edge, as in a supercell."}, "notes": ["Each mass is that of one parabolic band with as many electrons and the same conductivity or Seebeck coefficient.", "The values without an axis are for grains of all orientations side by side.", "While one sign of carrier conducts, the coefficient depends on how the relaxation time changes with energy, and not on its length. The second set of values has scattering in proportion to the density of states, which in doped crystals missed measurements by more, nearly always falling short, and sometimes had the wrong sign.", "Doping only moves the Fermi level in the static crystal's bands, which is crude at 10²¹ per cm³. Phonon drag and polarons are left out, and whether the crystal can be so doped or so heated isn't calculated.", "The remaining notes are on the crystal's structure and ground state.", "The gap in r²SCAN is typically 20 to 30% too narrow, by our tests."], "caution": "Some of these results are doubtful; see the notes after them.", "values": {"net_doping_per_cm3": [1e+18, 1e+19, 1e+20, 1e+21], "seebeck_coefficient_microvolt_per_K": {"300 K": [-673, -475, -282, -114], "600 K": [-754, -556, -358, -166], "900 K": [-788, -589, -391, -193]}, "seebeck_coefficient_with_scattering_by_density_of_states_microvolt_per_K": {"300 K": [-607, -409, -216, -79], "600 K": [-709, -511, -315, -138], "900 K": [-760, -561, -364, -174]}, "seebeck_coefficient_by_axis_microvolt_per_K": {"a": {"300 K": [-648, -451, -257, -95], "600 K": [-734, -536, -339, -150], "900 K": [-773, -575, -377, -182]}, "b": {"300 K": [-694, -496, -300, -117], "600 K": [-766, -567, -369, -174], "900 K": [-802, -604, -405, -208]}, "c": {"300 K": [-693, -495, -301, -125], "600 K": [-766, -568, -370, -173], "900 K": [-794, -595, -397, -197]}}, "conductivity_over_relaxation_time_1e18_per_ohm_m_s": {"300 K": [0.02, 0.2, 1.9, 17], "600 K": [0.016, 0.16, 1.6, 15], "900 K": [0.014, 0.14, 1.4, 13]}, "conductivity_over_relaxation_time_by_axis_1e18_per_ohm_m_s": {"a": {"300 K": [0.026, 0.26, 2.5, 18], "600 K": [0.018, 0.18, 1.8, 15], "900 K": [0.014, 0.14, 1.4, 12]}, "b": {"300 K": [0.0049, 0.049, 0.5, 4.9], "600 K": [0.0046, 0.045, 0.45, 4.3], "900 K": [0.0041, 0.041, 0.41, 3.9]}, "c": {"300 K": [0.028, 0.28, 2.8, 28], "600 K": [0.026, 0.26, 2.6, 25], "900 K": [0.023, 0.23, 2.3, 22]}}, "fermi_level_above_the_conduction_band_bottom_eV": {"300 K": [-0.14, -0.08, -0.01, 0.07], "600 K": [-0.33, -0.22, -0.09, 0.05], "900 K": [-0.55, -0.37, -0.19, 0.0]}, "conductivity_mass_in_electron_masses": {"300 K": [1.4, 1.4, 1.5, 1.6], "600 K": [1.7, 1.7, 1.8, 1.9], "900 K": [2.0, 2.0, 2.1, 2.2]}, "seebeck_mass_in_electron_masses": {"300 K": [4.0, 4.0, 4.1, 4.2], "600 K": [3.8, 3.8, 3.8, 3.5], "900 K": [3.3, 3.3, 3.2, 3.0]}, "highest_power_factor_over_relaxation_time_1e10_W_per_m_K2_s": {"300 K": 24, "600 K": 41, "900 K": 48}, "doping_at_that_power_factor_per_cm3": {"300 K": 6e+20, "600 K": 9e+20, "900 K": 1e+21}, "seebeck_coefficient_at_that_power_factor_microvolt_per_K": {"300 K": -150, "600 K": -178, "900 K": -193}, "gap_of_these_bands_eV": 3.17}, "structure": {"cell": {"a": 12.076, "b": 4.962, "c": 4.647}, "sites": [["Cu", "2a", 0, 0.1624, 0], ["P", "4b", 0.1197, 0.6686, 0.0815], ["P", "4b", 0.2491, 0.8242, 0.553], ["N", "2a", 0, 0.7665, 0.9732], ["N", "4b", 0.1384, 0.7311, 0.4125], ["N", "4b", 0.1413, 0.3553, 1.0002], ["N", "4b", 0.2179, 0.8693, 0.9096]], "relaxed_in": "r²SCAN", "starting_structure": "a calculated one from the Alexandria database"}, "ground_state": {"method": "r²SCAN", "program": "dft", "energy_above_hull_meV_per_atom": 22, "magnetic_order": "none"}, "notes_on_the_results": {"notes": ["The bands have a gap of 3.17 eV, against a gap of 3.18 eV without spin–orbit coupling.", "The sums count the calculated bands' states within 1.2 eV of the band edges, with BoltzTraP2's limit on the Fermi function's argument (fd._FD_XMAX) set to 60. For the second set, our script finds the mean squared velocity at each energy in bins of 0.005 meV, on up to eight randomly shifted k-meshes.", "BoltzTraP2 interpolated the bands from 936 k-points that symmetry leaves distinct, and misses further points near the edges by about 1 meV. The crystal's lattice planes lie up to 12.1 Å apart, so each k-point near a band edge was put on a line of 16 across the zone, at right angles to those planes. As a check, the sums were repeated with lines of half as many, and with a Fourier series that is smoother from one line to the next, each time with other random shifts. That changes the given tables of Seebeck coefficients and conductivities by 1% or less, with a coefficient's size taken as at least 86 μV/K and at most 500.", "The highest power factor is sought among the dopings of 10¹⁷ to 10²¹ per cm³ that give the coefficient the carriers' own sign, and leave the Fermi level within 0.5 eV of the gap. At 900 K it is still rising at one of those limits."]}, "run_times": {"this_property": ["r²SCAN+SOC single point with band energies, 3 runs (24 atoms, 32 k-points): from 42 s (bands at 38 k-points) to 3.5 min (bands at 162 k-points) on 16 vCPUs (Intel Xeon), summing to 5.2 min.", "r²SCAN+SOC single point with band energies, 3 runs (24 atoms, 32 k-points): from 5.7 min (bands at 242 k-points) to 9.8 min (bands at 241 k-points) on 16 vCPUs (Intel Xeon), summing to 21 min.", "BoltzTraP2, band interpolation and Boltzmann transport, 3 runs (24 atoms, 32 bands): from 37 s (500 irreducible k-points) to 50 s (936 irreducible k-points) on 4 vCPUs (AMD EPYC), summing to 2.2 min.", "Together these used 7.2 vCPU-hours."]}}